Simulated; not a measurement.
{"property": "core-level binding energies and their shifts (XPS)", "surface": "hydroxylated α-Al₂O₃(0001), with 15.3 bridging OH per nm²", "species": "BH3 (borane), adsorbed whole. Its B is bonded to 1 O of the surface.", "structure_from": "r²SCAN+rVV10 in our DFT code relaxed it, after a search with a learned potential. It's the lowest structure found in which the adsorbate stays whole, and its reactions, which may lead lower, weren't searched for. In that functional it lies at -1.70 eV from the clean slab and the free adsorbate.", "series": ["Core levels after adsorption of compounds of B on hydroxylated α-Al₂O₃(0001), with 15.3 bridging OH per nm², changing the ligands", "Core levels after adsorption of the compounds MH3 on hydroxylated α-Al₂O₃(0001), with 15.3 bridging OH per nm², changing the central atom M", "Core levels after adsorption of BH3 on hydroxylated crystalline oxides, changing the oxide", "Core levels after adsorption of BH3 on the metals, nitrides and oxides that meet in selective deposition, changing the surface", "Core levels after adsorption of BH3 on α-Al₂O₃(0001), changing how the surface is ended"], "slab": "The slab was cut from the bulk crystal, with 4 Al–O₃–Al layers, of which the lowest is held. Each outer Al was replaced by three H. Its back is bare and relaxed. Here its cell has 49 Al, 84 O, 24 H and B in all, on 1.37 nm², which makes 0.73 of the added species per nm².", "definition": "A binding energy is the energy that takes one electron out of that atom's core shell, with the other electrons relaxed and the nuclei held, as in the main line of an X-ray photoelectron spectrum (XPS). It counts from the clean face's vacuum level, with the substrate's own lines held where they are on the clean face, as spectra are aligned in practice. A measured spectrum counts from the sample's Fermi level, and so lies several eV lower, so it's the distances between the lines here, the substrate's included, that compare with one. A shift is this line less the other, so that a positive one is a higher binding energy. Its initial-state part is the change in the depth of the shell's Kohn–Sham level without a hole, and its final-state part is the rest, which is negative where the hole is better screened. Satellites, multiplets and vibrations are left out.", "method": "Plane-wave PAW DFT in VASP 6.6.1, in r²SCAN, HSE06 and PBEsol, all on that one structure, with a cutoff of 450 eV, real-space projectors, Gaussian smearing of 0.05 eV, the Γ point, and the Coulomb kernel cut off across the vacuum. The PAW files are Al_GW, O, H and B. Each energy is the difference of two self-consistent total energies, with and without the hole (ΔSCF). The hole is spherical and has no spin, and the rest of the core is frozen. The runs have no spin. The electron leaves the slab. Our own classical correction turns the thin slab, with a hole in every cell, into a thick solid with one hole. It treats the hole as a charge in a layered dielectric (after Komsa and Pasquarello, Phys. Rev. Lett. 110, 095505, 2013), whose permittivity is the slab's own answer to a field in r²SCAN. With a hole the bands' fillings are held, with few or no empty bands, so VASP's warnings of too few bands and of their order are expected. The energy is minimised until a step gains under 3 meV, or for at most 16 steps (twice, if those still gain over 30), in PBEsol from the ground state's orbitals, and then in each other functional from the last one's. That aims at the state which grows out of the ground state, though where the hole pulls an empty level down, electrons can drift into it. Charges are Bader's, from critic2, and count the hole's own. They're only a rough guide to a shift, since a hole makes its atom's basin swell, and the border between two atoms of one element moves easily. So a species' gain of Bader electrons overstates what the hole draws from the slab, most of all where its atom is bonded to the surface. A bond here is a distance within about 0.4 Å of the sum of two covalent radii.", "scale": "The calculation gives only differences, so each functional is made to match one measured line of each element, which no shift depends on: B 1s at 199.98 eV in BCl3 gas (as given by Beach, 1985); O 1s at 539.9 eV in H2O gas (as given by Ozaki et al., 2016); Al 2p3/2 at 72.7 eV from the Fermi level in aluminium (as given by Preobrajenski et al., 2021), with HSE06 made to match r²SCAN on AlCl3 gas instead. ", "known_errors": "Our lab check was on OH, water and small molecules on oxides, half of them on TiO₂. r²SCAN missed 14 measured shifts between two lines of one element in one sample by 0.30 eV on average, or 11% of their mean size (HSE06 by 0.31 eV and PBEsol by 0.29 eV), and by 1.1 at most, and had the right sign in 14 of the 14 of 0.2 eV or more. It missed 4 distances between lines of unlike elements by 0.34 eV on average, or 0.16% (HSE06 by 0.26 eV and PBEsol by 0.53 eV), and by 0.5 at most. That met our own marks. It had no case like this one, with such a species on this sort of substrate, so these values' errors may be larger. The scale of Al is set in a metallic crystal, and carries over to other materials less well. On such scales r²SCAN's binding energies of gases were off from measurements by -0.1 to +0.1 eV for Sn, -1.2 to -0.3 eV for Ti, -1.1 to -0.3 eV for Cr, +0.3 to +0.4 eV for Fe and +0.2 to +0.9 eV for Co (at most 0.3%), and no other element was tested. A distance between such a line and another element's has that error too, and shifts between like compounds should be surer. On the molecules by which we chose the PAW files, r²SCAN's shifts differed on average from those of all-electron PySCF, whose whole core relaxes, by 0.10 eV for B (3%; 5 molecules; 0.12 eV in the final-state part alone), 0.03 eV for O (2%; 8 molecules; 0.05 eV in the final-state part alone) and 0.15 eV for Al (6%; 6 molecules; 0.09 eV in the final-state part alone). In tests on a few insulators and semiconductors, a line moved by 0.03 eV on average and 0.16 at most with the holes twice as far apart, at the same coverage (21 holes, in PBEsol); by 0.03 eV on average and 0.10 at most with a thicker slab (9 holes, in PBEsol); by 0.01 eV on average and 0.08 at most with a finer k-mesh (15 holes, in PBEsol); by 0.03 eV on average and 0.13 at most with a cutoff of 600 eV and exact projectors (9 holes, in r²SCAN). Between our thin slabs of one compound, the distance of the substrate's own lines from each other varies by up to about 0.4 eV (0.7 in SrTiO₃). No shift of a surface species from a free molecule was checked against measurements, and such a one also has the error of the face's vacuum level. The lines are for this coverage, and include the field of the species in the other cells. In three PBEsol tests outside metals, a quarter of the coverage moved a line by 0.14 to 0.37 eV, or 14 to 27% of the species' change to the vacuum level. A line also depends on its structure: bonds 0.02 Å shorter moved one molecule's Hf 4f by 0.22 eV.", "substrate": {"about": "Its own lines are of a hole on one atom near the clean slab's middle, which is only 4 Å under its outermost atoms, moved by their initial-state shifts to the mean of that element's atoms there.", "binding_energy_eV": {"Al 2p3/2": {"r²SCAN": 77.52, "HSE06": 77.42, "PBEsol": 77.28}, "O 1s": {"r²SCAN": 534.24, "HSE06": 534.16, "PBEsol": 534.34}}, "standard_deviation_of_those_atoms'_levels_in_r²SCAN_eV": {"Al": 0.13, "O": 0.04}, "electronic_permittivity_in_the_slab's_middle_in_r²SCAN": 3.1, "change_of_the_vacuum_level_from_the_clean_face's_in_r²SCAN_eV": 0.63}, "lines": [{"line": "B 1s", "atom": "B1", "which_is": "B in BH3, bonded to 3 H, and to O of the surface", "atoms_like_it_with_itself": 1, "bond_lengths_ang": {"H": [1.21, 1.22, 1.22], "surface O": [1.58]}, "height_over_the_clean_face's_outermost_heavy_atom_ang": 1.6, "binding_energy_eV": {"r²SCAN": 193.26, "HSE06": 193.08, "PBEsol": 193.46}, "shifts": [{"from": "free BH3's B bonded to 3 H", "eV": {"r²SCAN": -4.57, "HSE06": -4.6, "PBEsol": -4.73}, "initial-state_part_in_r²SCAN_eV": -2.09, "final-state_part_in_r²SCAN_eV": -2.48}], "in_r²SCAN": {"bader_charge_without_and_with_the_hole_e": [1.89, 0.32], "species'_gain_of_bader_electrons_with_the_hole": 0.4, "correction_for_the_hole's_images_already_included_eV": 2.38}}, {"line": "O 1s", "atom": "O2", "which_is": "surface O bonded to H and 2 Al, and to B of the species", "atoms_like_it_with_itself": 1, "bond_lengths_ang": {"H": [0.99], "Al": [1.9, 2.11], "species B": [1.58]}, "hydrogen_bonds": ["donated to O, 1.98 Å from the H", "donated to O, 2.04 Å from the H"], "height_over_the_clean_face's_outermost_heavy_atom_ang": 0.1, "binding_energy_eV": {"r²SCAN": 536.9, "HSE06": 536.84, "PBEsol": 536.91}, "shifts": [{"from": "the substrate's own line", "eV": {"r²SCAN": 2.66, "HSE06": 2.68, "PBEsol": 2.57}, "initial-state_part_in_r²SCAN_eV": 2.07, "final-state_part_in_r²SCAN_eV": 0.59}], "in_r²SCAN": {"bader_charge_without_and_with_the_hole_e": [-1.53, -0.96], "correction_for_the_hole's_images_already_included_eV": 2.21}}], "agreement_of_the_functionals": {"shifts_whose_sign_they_agree_on": 2, "shifts_whose_sign_they_disagree_on": 0, "their_mean_span": "0.14 eV, or 4% of the shifts' mean size"}, "clean_face's_top_atoms'_binding_energies_in_r²SCAN_eV": ["O bonded to H and 2 Al, 0.0 Å deep: 535.89", "O bonded to 4 Al, 2.2 Å deep: 534.48"], "structure": {"about": "In Å, with z along the outward normal. The atoms with lines are numbered, and the rest of the species and the slab's nearest atoms follow.", "cell_ang": [[12.576, 0.0, 0.0], [-6.288, 10.891, 0.0], [0.0, 0.0, 19.0]], "atoms": ["B1 0.00 0.00 0.00", "O2 0.13 0.04 -1.57", "H 1.03 -0.47 0.45", "H -0.14 1.15 0.39", "H -0.95 -0.70 0.29", "H 0.89 0.66 -1.73", "H -1.29 1.79 -0.81", "H -2.28 -0.29 -0.82", "Al 0.44 -1.53 -2.59", "H 2.04 -1.69 -0.79", "Al -1.40 0.58 -2.93", "H 1.23 2.81 -0.80", "H -0.39 -2.83 -0.81", "H 3.12 0.26 -0.80", "O -2.51 -0.40 -1.74", "O -1.60 2.03 -1.69", "O -0.94 -1.02 -3.79", "O 1.54 -0.54 -3.80", "O 1.96 -1.97 -1.71", "O -0.71 -2.61 -1.68", "O 2.86 0.50 -1.69", "O -0.18 1.70 -3.81", "O 1.07 2.68 -1.73", "H -2.82 -2.47 -1.64", "Al -0.48 3.17 -2.55", "Al 3.14 -1.00 -2.87", "Al 1.34 1.08 -4.67"]}, "run_times": ["the ground state of a slab in VASP, in PBEsol and then r²SCAN and then HSE06, with its answer to a field (158 atoms): 1,172 s on 16 vCPUs (AMD EPYC).", "a core hole of a slab in VASP, in PBEsol and then r²SCAN and then HSE06, 2 runs (158 atoms): 959 to 1,147 s each on 16 vCPUs (Intel Xeon)."]}